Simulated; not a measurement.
{"formula": "SbAsO4", "space_group": "P2_1/c", "property": "orbital make-up of the electronic states", "method": {"name": "r²SCAN, with Löwdin's projections of the states", "program": "our DFT code", "known_error": "In our tests on 61 crystals, our DFT code and VASP agreed within 0.05 eV on a centre and 1 point on a share nine times in ten, but another choice of orbitals often changes a share by 10 to 60% of itself, and typically moves a centre by 0.1 eV, or by 0.3 for an early metal's d and 0.7 for a metal's p."}, "notes": ["Our DFT code projects the states on free atoms' orbitals, made orthogonal by Löwdin's method, and our own script averages over energy, so counts and shares are approximate.", "A shell's centre is the mean energy of the middle 80% of its filled states, over all its element's atoms, and its marks are the means around their 10% and 90% points. Its count includes its share of the bonds, so a formally empty shell has one too.", "What a shell has below the lowest energy that is counted, as in the 2s bands of N, O and F, is left out, so its count can be short.", "Energies are from the valence-band top, and states are counted down to −12 eV, or −17 for Sb 5s and As 4s. A shell may have gaps between its marks, so its centre is a mean and needn't be a level. Weight in a distant band can pull a mark far out, and the centre too.", "The shares of the highest filled and the lowest empty state are means over any states that are degenerate with them. Those within 0.3 eV can differ, since a flatter band nearby can outweigh that state.", "The rest of the states lies in shells that aren't named, such as most elements' outer s, or in no orbital, as between the atoms.", "These states are calculated without spin–orbit coupling, which would split Sb 5p.", "The remaining notes are on the crystal's structure and ground state.", "The gap in r²SCAN is typically 20 to 30% too narrow, by our tests."], "structure": {"cell": {"a": 6.752, "b": 7.432, "c": 8.122, "beta": 124.78}, "sites": [["Sb", "4e", 0.1761, 0.0916, 0.2933], ["As", "4e", 0.3126, 0.6738, 0.2096], ["O", "4e", 0.1433, 0.6329, 0.6229], ["O", "4e", 0.1434, 0.5236, 0.2366], ["O", "4e", 0.3317, 0.597, 0.0188], ["O", "4e", 0.4035, 0.2044, 0.1038]], "relaxed_in": "r²SCAN", "starting_structure": "a guess, made by putting other elements into another crystal's structure, and relaxing or resizing it with learned potentials"}, "values": {"filled_shells": {"Sb 5s": {"electrons_per_atom": 1.7, "centre_eV": -5.83, "lower_mark_eV": -10.3, "upper_mark_eV": -0.4}, "Sb 5p": {"electrons_per_atom": 1.3, "centre_eV": -4.3, "lower_mark_eV": -7.2, "upper_mark_eV": -1.0}, "As 4s": {"electrons_per_atom": 0.5, "centre_eV": -9.27, "lower_mark_eV": -10.7, "upper_mark_eV": -6.0}, "As 4p": {"electrons_per_atom": 1.2, "centre_eV": -5.36, "lower_mark_eV": -7.5, "upper_mark_eV": -2.8}, "O 2p": {"electrons_per_atom": 5.0, "centre_eV": -3.25, "lower_mark_eV": -7.3, "upper_mark_eV": -1.1}}, "shares_within_0.3_eV_of_the_valence_band_top_percent": {"O 2p": 65, "Sb 5s": 23, "Sb 5p": 8, "As 4p": 1, "the rest": 2}, "shares_within_0.3_eV_of_the_conduction_band_bottom_percent": {"Sb 5p": 52, "O 2p": 15, "As 4s": 13, "As 4p": 2, "the rest": 17}, "shares_of_the_highest_filled_state_percent": {"O 2p": 67, "Sb 5s": 23, "Sb 5p": 8, "the rest": 2}, "shares_of_the_lowest_empty_state_percent": {"Sb 5p": 54, "As 4s": 13, "O 2p": 12, "As 4p": 3, "the rest": 19}}, "ground_state": {"method": "r²SCAN", "program": "our DFT code", "energy_above_hull_meV_per_atom": 74, "magnetic_order": "none"}, "notes_on_the_results": {"notes": ["The remaining notes are on the crystal's structure and ground state.", "Another structure of this formula, a measured one (COD 9011214) in space group P2_1/m, whose strongest bonds, judged by their lengths, form layers, lies 54 meV per atom below the crystal."]}, "run_times": {"this_property": ["Our DFT code, r²SCAN single point with density of states (24 atoms, 4×4×4 k-mesh, 648-point k-mesh for the density of states): 68 s on 16 vCPUs (AMD EPYC)."]}}